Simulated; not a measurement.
{"material": "Pt3In", "space_group": "Pm-3m (221)", "method": "Plane-wave PAW DFT in our DFT code, on a perfect, fully ordered crystal, which may really be disordered, or stable only at another pressure or temperature. The main method, r²SCAN, relaxed it at 0 K within its space group, and searched its primitive cell for a lower electronic or magnetic state. Its Fermi surface is in r²SCAN, PBEsol, LAK (the meta-GGA of Lebeda, Aschebrock and Kümmel), HSE06 and r²SCAN with spin–orbit coupling, all from that structure and any moments, with no further search. Spin–orbit coupling is left out unless it's named. The interpolated bands were cut into sheets at a row of energies, for a thermal mean at 295 K, and Chambers's formula was summed over the electrons' semiclassical orbits on them, without magnetic breakdown. Except in any section on phonons, the scattering isn't calculated. Every state is assumed to have either the same mean free path λ or the same relaxation time, whose size then cancels from the weak-field Hall coefficient. In LAK and HSE06 the sheets are the program's coarser ones, since the run with the usual ones failed. The Hall tensors for assumed scattering in LAK and HSE06, at 295 K, and any bands' parts of them, come instead from further runs, in which our own code summed the weak-field limit of Chambers's formula over the sheets' triangles, with no orbits. Those sheets were cut at the usual accuracy, though in LAK and HSE06 without the program's optional refinement.", "definitions": "The Hall tensor R is that of E = (R B) × J, and is negative for electrons. Its mean is a third of its trace. The Hall density is 1/|eR|, from that mean, and counts the carriers only for a single round pocket. ρλ is the resistivity times an equal path, and its mean is that of the mean conductivity. The Hall mobility is the size of the mean R over the mean resistivity, so in an anisotropic metal it mixes directions. It's left out where the anisotropy is extreme, or puts it above the mobility for every choice of axes. The ballistic conductance is per area of the named plane. x lies along a, y in the plane of a and b, and z at right angles to both.", "tests": "Our tests, as shares of a Hall tensor's largest component (or of 0.5e-10 m³/C, if that is more), for assumed scattering: in the main method, finer meshes and sheets moved about 4,000 metals' tensors at 0 K by a median 0.3%, about one in 100 by over 10%, and the worst by 56%. Our own sum over the triangles stands in for the orbits where the usual sheets failed, where ρλ differs over tenfold between directions, or where the tensors at 0 and 295 K lie very far apart. In PBEsol, VASP with BoltzTraP2 repeated 131 cells of up to 8 atoms within a median 2.5% for equal paths and 5% for equal times, though a tenth were over about 20% off, and the worst 73%. The finer settings moved the mean transverse magnetoresistance at 100 T nm by a median 0.3% of itself and up to 20%, where it's over 0.001%. HSE06's k-mesh is twice as coarse as the others', and neither it nor the phonons' meshes were tested.", "lab_check": "Our Hall coefficients missed their lab check, which was fixed beforehand for equal paths. In 15 nonmagnetic compounds at room temperature, two of them silicides and none an aluminide, the main method's differed from the measured ones by a median 59%, with one sign wrong, and 5 of 14 elements' signs were wrong too. For equal times the compounds' differed by 57%, with no sign wrong. With the phonons' own scattering they differed by 39%, with no sign wrong, in the 14 that gave a value. Most of the measurements are of films or were read off figures, and three doubtful ones were left out. Other studies of three of our worst misses, which we looked for only afterwards, differ from those used by up to tenfold and lie nearer to ours, so these figures may overstate our errors up to twofold.", "series": ["The In–Pt system: Hall coefficients", "Crystals in Pm-3m with 1 In and 3 X in the primitive cell: Hall coefficients", "Crystals in Pm-3m with 3 Pt and 1 X in the primitive cell: Hall coefficients"], "doubts": ["Some of these results are doubtful; see the notes after them."], "with_the_phonons'_scattering": {"method": "The linearised Boltzmann equation was solved at 295 K, at each functional's own 0 K lattice and without spin–orbit coupling, with harmonic phonons and their couplings from density-functional perturbation theory. It leaves out thermal expansion, anharmonicity, defects and all other scattering. The mean free path is ρλ over the resistivity, averaged over three axes.", "by_method": {"r²SCAN": {"Hall_coefficient_1e-10_m3_C": 3.72, "resistivity_uohm_cm": 21.4, "mean_free_path_nm": 4.54, "Hall_mobility_cm2_V_s": 17.0, "cell_lengths_A": [4.015, 4.015, 4.015]}, "PBEsol": {"Hall_coefficient_1e-10_m3_C": 3.49, "resistivity_uohm_cm": 19.9, "mean_free_path_nm": 4.78, "Hall_mobility_cm2_V_s": 18.0, "cell_lengths_A": [3.993, 3.993, 3.993]}, "RPBE": {"Hall_coefficient_1e-10_m3_C": 3.81, "resistivity_uohm_cm": 24.5, "mean_free_path_nm": 4.06, "Hall_mobility_cm2_V_s": 16.0, "cell_lengths_A": [4.077, 4.077, 4.077]}}, "the_resistivity's_lab_check": "This method missed its lab check. At room temperature the main method differed from the measured phonon-limited resistivities of 10 compounds by a factor of 1.6 on average (7 too low). Studies of one compound can differ by 70%. It differed from 16 less certain values, most of which include defects' resistance, by a factor of 1.9 on average (15 too low)."}, "Hall_coefficient_at_295_K_for_assumed_scattering_1e-10_m3_C": {"r²SCAN": {"equal_mean_free_paths": 2.48, "equal_relaxation_times": 2.63}, "PBEsol": {"equal_mean_free_paths": 2.33, "equal_relaxation_times": 2.56}, "LAK": {"equal_mean_free_paths": 2.65, "equal_relaxation_times": 2.68}, "HSE06": {"equal_mean_free_paths": 2.86, "equal_relaxation_times": 2.67}, "r²SCAN with spin–orbit coupling": {"equal_mean_free_paths": 3.0, "equal_relaxation_times": 2.69}}, "its_mean_for_equal_paths": {"sign": "All 5 methods with a value have it positive, though they share that assumption.", "range_across_methods_1e-10_m3_C": 0.67, "as_percent_of_their_mean_size": 25.0}, "from_that_mean": {"r²SCAN": {"sign": "as of holes", "Hall_density_1e22_per_cm3": 2.52, "Hall_density_per_atom": 0.408, "Hall_mobility_for_each_nm_of_path_cm2_V_s": 2.54}, "PBEsol": {"sign": "as of holes", "Hall_density_1e22_per_cm3": 2.68, "Hall_density_per_atom": 0.434, "Hall_mobility_for_each_nm_of_path_cm2_V_s": 2.41}, "LAK": {"sign": "as of holes", "Hall_density_1e22_per_cm3": 2.36, "Hall_density_per_atom": 0.382, "Hall_mobility_for_each_nm_of_path_cm2_V_s": 2.7}, "HSE06": {"sign": "as of holes", "Hall_density_1e22_per_cm3": 2.18, "Hall_density_per_atom": 0.353, "Hall_mobility_for_each_nm_of_path_cm2_V_s": 2.82}, "r²SCAN with spin–orbit coupling": {"sign": "as of holes", "Hall_density_1e22_per_cm3": 2.08, "Hall_density_per_atom": 0.337, "Hall_mobility_for_each_nm_of_path_cm2_V_s": 2.47}}, "by_band_in_r²SCAN_for_equal_paths": {"about": "The bands near the Fermi level, upwards in energy, but for those with next to no part. Two that a screw axis sticks together on a face of the zone count as one.", "bands": [{"percent_of_the_conductivity": 0.1, "part_of_the_mean_Hall_coefficient_1e-10_m3_C": 0.012}, {"percent_of_the_conductivity": 0.7, "part_of_the_mean_Hall_coefficient_1e-10_m3_C": 0.113}, {"percent_of_the_conductivity": 0.9, "part_of_the_mean_Hall_coefficient_1e-10_m3_C": 0.126}, {"percent_of_the_conductivity": 38.7, "part_of_the_mean_Hall_coefficient_1e-10_m3_C": 1.54}, {"percent_of_the_conductivity": 59.6, "part_of_the_mean_Hall_coefficient_1e-10_m3_C": 0.695}, {"percent_of_the_conductivity": 0.0, "part_of_the_mean_Hall_coefficient_1e-10_m3_C": -0.006}, {"percent_of_the_conductivity": 0.0, "part_of_the_mean_Hall_coefficient_1e-10_m3_C": -0.006}]}, "magnetoresistance": {"about": "The rise of the resistivity in a field, in % and to no finer than 0.001, for equal paths. It depends only on the field times the path. A mean is over fields and currents along x, y and z. These values have no lab check.", "transverse_mean": {"r²SCAN": {"100 T nm": 0.67, "1000 T nm": 31.0}, "PBEsol": {"100 T nm": 0.66, "1000 T nm": 31.0}, "LAK": {"100 T nm": 0.75, "1000 T nm": 31.0}, "HSE06": {"100 T nm": 0.74, "1000 T nm": 31.0}, "r²SCAN with spin–orbit coupling": {"100 T nm": 0.64, "1000 T nm": 27.0}}, "longitudinal_mean": {"r²SCAN": {"100 T nm": 0.44, "1000 T nm": 21.0}, "PBEsol": {"100 T nm": 0.43, "1000 T nm": 21.0}, "LAK": {"100 T nm": 0.47, "1000 T nm": 22.0}, "HSE06": {"100 T nm": 0.48, "1000 T nm": 21.0}, "r²SCAN with spin–orbit coupling": {"100 T nm": 0.33, "1000 T nm": 16.0}}}, "Fermi_surface": {"r²SCAN": {"rho_lambda_1e-16_ohm_m2": 9.75, "mean_speed_1e5_m_s": 4.93, "ballistic_conductance_1e15_S_m2": {"(001)": 0.774, "(110)": 0.759, "(111)": 0.772}}, "PBEsol": {"rho_lambda_1e-16_ohm_m2": 9.66, "mean_speed_1e5_m_s": 4.63, "ballistic_conductance_1e15_S_m2": {"(001)": 0.785, "(110)": 0.765, "(111)": 0.778}}, "LAK": {"rho_lambda_1e-16_ohm_m2": 9.8, "mean_speed_1e5_m_s": 5.03, "ballistic_conductance_1e15_S_m2": {"(001)": 0.767, "(110)": 0.757, "(111)": 0.769}}, "HSE06": {"rho_lambda_1e-16_ohm_m2": 10.2, "mean_speed_1e5_m_s": 5.75, "ballistic_conductance_1e15_S_m2": {"(001)": 0.735, "(110)": 0.731, "(111)": 0.746}}, "r²SCAN with spin–orbit coupling": {"rho_lambda_1e-16_ohm_m2": 12.1, "mean_speed_1e5_m_s": 3.94, "ballistic_conductance_1e15_S_m2": {"(001)": 0.615, "(110)": 0.614, "(111)": 0.626}}}, "at_0_K": {"Hall_coefficient_1e-10_m3_C": {"r²SCAN": {"equal_mean_free_paths": 2.42, "equal_relaxation_times": 2.64}}, "largest_change_of_a_component_with_finer_meshes_and_sheets_in_r²SCAN": {"equal_mean_free_paths": {"1e-10_m3_C": 0.001, "percent_of_the_largest_component": 0.1}, "equal_relaxation_times": {"1e-10_m3_C": 0.0, "percent_of_the_largest_component": 0.0}}}, "copper_calculated_likewise": {"Hall_coefficient_at_295_K_1e-10_m3_C": {"with_the_phonons'_scattering": {"r²SCAN": -0.399, "PBEsol": -0.389, "RPBE": -0.477}, "equal_mean_free_paths": {"r²SCAN": -0.357, "PBEsol": -0.358, "LAK": -0.35, "HSE06": -0.375}, "equal_relaxation_times": {"r²SCAN": -0.452, "PBEsol": -0.453, "LAK": -0.444, "HSE06": -0.472}}, "transverse_magnetoresistance_at_100_T_nm_percent": {"r²SCAN": 0.027, "PBEsol": 0.027, "LAK": 0.027, "HSE06": 0.028}}, "structure_in_r²SCAN": {"conventional_cell": {"lengths_A": [4.015, 4.015, 4.015], "angles_deg": [90.0, 90.0, 90.0]}, "primitive_vectors_A": [[4.015, 0.0, 0.0], [0.0, 4.015, 0.0], [0.0, 0.0, 4.015]], "fractional_sites": [["Pt", 0.0, 0.5, 0.5], ["Pt", 0.5, 0.0, 0.5], ["Pt", 0.5, 0.5, 0.0], ["In", 0.0, 0.0, 0.0]]}, "notes_on_the_results": {"doubts": ["In HSE06 the program warned of a possible lower state, with a gap or unpaired spins, though true metals can get that warning too. None was searched for."]}, "run_times": ["r²SCAN relaxation of the crystal, with a search for lower electronic states, in our DFT code (4 atoms): 45 s on 32 vCPUs (AMD EPYC 9755).", "r²SCAN Fermi sheets at 295 K, with their orbits in a magnetic field, in our DFT code (4 atoms): 380 s on 16 vCPUs (Intel Xeon).", "r²SCAN Fermi sheets at 0 K, with their orbits in a magnetic field, in our DFT code, 2 runs (4 atoms): 8 to 30 s each on 16 vCPUs (AMD EPYC, Intel Xeon).", "PBEsol Fermi sheets at 295 K, with their orbits in a magnetic field, in our DFT code (4 atoms): 165 s on 16 vCPUs (Intel Xeon).", "LAK Fermi sheets at 295 K, with their orbits in a magnetic field, in our DFT code, in which at least one calculation stopped for want of memory: 28 s on 16 vCPUs (AMD EPYC).", "LAK Fermi sheets at 295 K, with their orbits in a magnetic field, in our DFT code (4 atoms): 17 s on 16 vCPUs (AMD EPYC).", "HSE06 Fermi sheets at 295 K, with their orbits in a magnetic field, in our DFT code, in which at least one calculation stopped for want of memory: 69 s on 16 vCPUs (Intel Xeon).", "HSE06 Fermi sheets at 295 K, with their orbits in a magnetic field, in our DFT code (4 atoms): 29 s on 16 vCPUs (AMD EPYC 9755).", "r²SCAN with spin–orbit coupling Fermi sheets at 295 K, with their orbits in a magnetic field, in our DFT code (4 atoms): 78 s on 16 vCPUs (Intel Xeon).", "r²SCAN phonons and their Hall coefficient, in our DFT code (4 atoms): 434 s on 32 vCPUs (AMD EPYC).", "PBEsol relaxation of the crystal, with a search for lower electronic states, in our DFT code (4 atoms): 16 s on 32 vCPUs (AMD EPYC).", "PBEsol phonons and their Hall coefficient, in our DFT code (4 atoms): 409 s on 32 vCPUs (AMD EPYC 9755).", "RPBE relaxation of the crystal, with a search for lower electronic states, in our DFT code (4 atoms): 29 s on 32 vCPUs (AMD EPYC 9755).", "RPBE phonons and their Hall coefficient, in our DFT code (4 atoms): 255 s on 32 vCPUs (AMD EPYC).", "LAK Fermi sheets at 295 K, for the sum over their triangles, in our DFT code (4 atoms): 57 s on 16 vCPUs (AMD EPYC).", "HSE06 Fermi sheets at 295 K, for the sum over their triangles, in our DFT code (4 atoms): 14 s on 16 vCPUs (AMD EPYC)."]}